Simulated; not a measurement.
{"formula": "Sc2NiPtGa4", "space_group": "Amm2", "property": "plasma frequency and Fermi velocity", "method": {"name": "r²SCAN", "program": "The DFT code and BoltzTraP2 26.3.1", "known_error": "In our tests on 28 metals, its plasma frequencies missed the measured ones by 13% in the median and were mostly too high, most of all in the magnets Fe and FeSn, at 1.7 and 2.6 times the measured."}, "notes": ["BoltzTraP2 interpolated the bands from 285 irreducible k-points. The sums over the Fermi surface are at 300 K, without spin–orbit coupling. The plasma frequency is Drude's, unscreened. All electrons are taken to have one mean free path λ, which isn't calculated. Correlations that make electrons heavier are left out."], "structure": {"cell": {"a": 6.49, "b": 4.125, "c": 9.645}, "sites": [["Sc", "2a", 0, 0, 0], ["Sc", "2b", 0.5, 0, 0.1591], ["Ni", "2a", 0, 0, 0.2813], ["Pt", "2b", 0.5, 0, 0.8728], ["Ga", "4c", 0.1919, 0, 0.7094], ["Ga", "4c", 0.2887, 0, 0.4432]], "relaxed_in": "r²SCAN", "starting_structure": "a calculated one from the Open Quantum Materials Database"}, "values": {"plasma_frequency_eV": 4.04, "rms_fermi_velocity_1e5_m_per_s": 5.33, "resistivity_times_mean_free_path_1e-16_ohm_m2": 16.9, "lowest_plasma_frequency_eV": 3.16, "highest_plasma_frequency_eV": 4.92, "resistivity_times_mean_free_path_along_best_axis_1e-16_ohm_m2": 11.6, "resistivity_times_mean_free_path_along_worst_axis_1e-16_ohm_m2": 25.7}, "ground_state": {"method": "r²SCAN", "program": "dft", "energy_above_hull_meV_per_atom": 11, "magnetic_order": "none"}, "notes_on_the_results": {"notes": ["The plasma frequency is 4.92 eV along b, 3.83 along c and 3.16 along a, with a root mean square of 4.04. On their own k-mesh, these sums have 0.35 states per eV and atom at the Fermi level.", "The resistivity times λ is 11.6 × 10⁻¹⁶ Ω m² along b, 19.2 along c and 25.7 along a, with a harmonic mean of 16.9."]}, "run_times": {"this_property": ["r²SCAN single point with band energies (8 atoms, 320 k-points, bands at 108 k-points): 24 s on 4 vCPUs (AMD EPYC).", "r²SCAN single point with band energies, 2 runs (8 atoms, 320 k-points): 14 s (bands at 285 k-points) and 18 s (bands at 320 k-points) on 16 vCPUs (AMD EPYC).", "BoltzTraP2, band interpolation and Boltzmann transport, 2 runs (8 atoms, 5 bands): 5 s (108 irreducible k-points) and 6 s (285 irreducible k-points) on 4 vCPUs (AMD EPYC).", "Together these used 11 vCPU-minutes."]}}